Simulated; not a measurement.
{"formula": "C12H15Cl2O4P", "space_group": "P2_1", "property": "effective masses", "method": {"name": "r²SCAN+rVV10 without spin–orbit coupling or phonons, as the bare bands' conductivity masses, averaged over each edge's carriers at 300 K", "program": "The DFT code and BoltzTraP2 26.3.1"}, "notes": ["A carrier's mass is the harmonic mean over directions.", "The distance to the next band is the least at one k-point, among the states within 0.1 eV of the edge.", "A density-of-states mass gives the effective density of states at 300 K, and can lie under the conductivity mass where a band isn't parabolic.", "Values are capped at 50 mₑ. A heavier mass is only rough, and the interpolation's noise can make it far too light.", "Coordinates of k are in the reciprocal axes of the conventional cell.", "The remaining notes are on the crystal's structure and ground state.", "In a crystal of molecules, the gap in r²SCAN+rVV10 was typically 35 to 45% narrower than by G₀W₀ in our tests."], "caution": "Some of these results are doubtful; see the notes after them.", "structure": {"cell": {"a": 6.932, "b": 9.623, "c": 10.419, "beta": 93.49}, "sites": [["C", "2a", 0.0147, 0, 0.3819], ["C", "2a", 0.0355, 0.5859, 0.7358], ["C", "2a", 0.0692, 0.2376, 0.0953], ["C", "2a", 0.1069, 0.1644, 0.2087], ["C", "2a", 0.1146, 0.7305, 0.9655], ["C", "2a", 0.2201, 0.5862, 0.7971], ["C", "2a", 0.2287, 0.9336, 0.6846], ["C", "2a", 0.2609, 0.6552, 0.9127], ["C", "2a", 0.311, 0.1395, 0.8234], ["C", "2a", 0.3736, 0.0502, 0.712], ["C", "2a", 0.3909, 0.1369, 0.5908], ["C", "2a", 0.4305, 0.4826, 0.2533], ["H", "2a", 0.0955, 0.4193, 0.6096], ["H", "2a", 0.18, 0.2993, 0.0537], ["H", "2a", 0.1891, 0.8412, 0.4015], ["H", "2a", 0.1722, 0.1902, 0.8006], ["H", "2a", 0.2046, 0.8768, 0.7724], ["H", "2a", 0.2509, 0.1656, 0.2553], ["H", "2a", 0.2765, 0.8614, 0.6123], ["H", "2a", 0.2956, 0.0749, 0.9086], ["H", "2a", 0.3192, 0.5611, 0.2327], ["H", "2a", 0.4047, 0.6518, 0.9591], ["H", "2a", 0.383, 0.4175, 0.3314], ["H", "2a", 0.418, 0.2204, 0.8465], ["H", "2a", 0.4514, 0.0767, 0.5144], ["H", "2a", 0.4409, 0.4177, 0.1678], ["H", "2a", 0.4799, 0.2287, 0.6103], ["P", "2a", 0.0144, 0.0988, 0.5316], ["O", "2a", 0.0388, 0.9868, 0.6419], ["O", "2a", 0.1622, 0.683, 0.4582], ["O", "2a", 0.2012, 0.9399, 0.3767], ["O", "2a", 0.2031, 0.1911, 0.5415], ["Cl", "2a", 0.1657, 0.8213, 0.107], ["Cl", "2a", 0.411, 0.5024, 0.7298]], "relaxed_in": "r²SCAN+rVV10", "starting_structure": "a measured one from the Crystallography Open Database"}, "values": {"electron_mass_mₑ": 11, "electron_masses_by_direction_mₑ": {"along b": 4.7, "normal to the bc plane": 18, "along c": "over 50"}, "electron_density_of_states_mass_mₑ": 8.4, "effective_density_of_conduction_states_at_300_K_per_cm3": 6.1e+20, "conduction_bottom_at": "Γ", "distance_to_the_next_conduction_band_eV": 0.0, "hole_mass_mₑ": 16, "hole_masses_by_direction_mₑ": {"along c": 7.1, "along b": 36, "normal to the bc plane": 44}, "hole_density_of_states_mass_mₑ": 15, "effective_density_of_valence_states_at_300_K_per_cm3": 1.5e+21, "valence_top_at": "near k = (0, 0.39, 0.5)", "distance_to_the_next_valence_band_eV": 0.0}, "ground_state": {"method": "r²SCAN+rVV10", "program": "dft", "energy_above_hull_meV_per_atom": 179, "magnetic_order": "none"}, "notes_on_the_results": {"notes": ["Electrons, whose edge lies at Γ: 4.68 mₑ along b, 18.1 normal to the bc plane and 64 along c, with a harmonic mean of 10.5. Their density-of-states mass, with all bands and valleys, is 8.40 mₑ. At the edge's own wavevector, the next band lies 0.12 eV higher. Among the states within 0.1 eV of the edge, that vertical distance falls to zero.", "HSE06 puts the valence top at zone-boundary point k = (0.5, 0, −0.5), so the holes' masses may differ from these.", "The remaining notes are on the crystal's structure and ground state.", "Its volume ends 7% smaller than in the measured structure from which it began. The calculation leaves out thermal and zero-point expansion."], "on_the_method": {"known_error": "We have no test on crystals of molecules or on bands as narrow as its electrons' and holes', whose masses depend strongly on the functional, and whose real carriers often hop as small polarons."}}, "run_times": {"this_property": ["r²SCAN+rVV10 single point with band energies, 6 runs (68 atoms, 16 k-points): from 18 s (bands at 26 k-points) to 2.3 min (bands at 186 k-points) on 16 vCPUs, summing to 8.6 min.", "BoltzTraP2, band interpolation and Boltzmann transport (68 atoms, 8 bands, 285 irreducible k-points): 3 s on 4 vCPUs (Intel Xeon).", "Together these used 2.3 vCPU-hours."]}}